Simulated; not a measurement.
{"material": "SrTiO₃/LaAlO₃ on LaAlO₃(001)", "family": "junctions of perovskite oxides", "design": {"substrate": "LaAlO3", "face": "001", "first": "SrTiO3", "second": "LaAlO3"}, "junction": "SrTiO₃/LaAlO₃ on LaAlO₃(001)", "structure": "perovskite", "substrate": "LaAlO₃", "face": "(001)", "method": {"program": "dft", "version": "0.2.0 for most permittivities and relaxations of superlattices", "settings": "PAW at 520 eV. Each layer is relaxed in r²SCAN as a strained bulk crystal. Its band edges are those of a dielectric-dependent hybrid, which is PBE0 with its share of exact exchange set once to the inverse of the layer's electronic permittivity in r²SCAN. r²SCAN adds the shifts from a finer k-mesh and from spin–orbit coupling. The potentials at the atoms of an r²SCAN superlattice line up the two layers, whose middles are held while the interfaces relax, and the barriers are the mean of its two interfaces'."}, "check_against_measurements": {"summary": "The barrier for holes was compared with five measured junctions (Schafranek et al., 2011; Treske et al., 2015; Baniecki et al., 2017; Kim et al., 2019; Hoffmann et al., 2026), which are too few for a verdict. Two of the five are photoemission values that their authors think 0.3 and 0.4 eV too small, and two more junctions were left out since laboratories disagree. Its mean error was 0.58 eV in a value, more than the measured values' mean size of 0.34 eV, and 0.43 eV in a change between two junctions, which beats predicting no change (0.73 eV) only through one of the five. Two barriers calculated as 1.1 eV were measured as 0.16 and 0.30 eV, and one calculated as −0.54 eV as 0.15 eV. HSE06, which hadn't been chosen beforehand, did better on the same five, with 0.37 eV in a value and 0.16 eV in a change. The barrier for electrons did worse than predicting no change, with a mean error of 1.2 eV on six junctions, whose values were derived from valence offsets and gaps, or from tunnelling fits that their authors call underestimates (Kim et al., 2017 and 2019; Cho et al., 2021). Alloys and the gaps are unchecked.", "properties": {"barrier for holes": {"bar": "missed, with too few cases, an error in a change of 0.43 eV, against a bar of 0.35 and 0.73 for predicting no change, and an error in a value of 0.58 eV, against a bar of 0.17", "least_change_taken_as_resolved": "0.75 eV"}}, "failed": {"barrier for electrons": "an error in a change of 0.83 eV, against a bar of 0.13 and 0.27 for predicting no change"}}, "warnings": "An alloy is one small ordered cell, the interfaces are undoped, and the atoms don't vibrate. Whether a layer could be grown, or would relax its strain, separate or take another structure, is untested. Each bulk layer keeps a centre of inversion, so a ferroelectric is calculated unpolarised. The superlattice's free planes can polarise. In five junctions with a titanate, barring their moves in the plane changed the r²SCAN line-up by up to 0.05 eV. Relaxed in the DFT code's r²SCAN, eleven alloys' lattice constants lay from 0.1% below to 0.8% above the interpolated ones, so an alloy's strains can be out by that much. Two B cations in equal amounts are in rock-salt order, whose gap may be far from a random alloy's. The layers share an AO plane at one interface and a BO₂ plane at the other, and the barriers are the mean of the two. Those planes leave no charge even where the cations' valences differ, so any electron gas is left out.", "definitions": "The barrier for electrons is the second layer's conduction edge less the first's, and that for holes is the first's valence edge less the second's. Of the four methods, the last is the result, and the only one that the check against measurements speaks of. The substrate only sets the lattice in the plane. Strain is positive under tension, against a lattice that in an alloy is interpolated linearly between calculated ones.", "barriers_from_the_first_layer_into_the_second_eV": {"r²SCAN": {"electrons": 1.934, "holes": -0.218}, "HSE06": {"electrons": 1.664, "holes": -0.167}, "dielectric-dependent hybrid": {"electrons": 1.85, "holes": 0.113}, "that hybrid with spin–orbit coupling": {"electrons": 1.863, "holes": 0.112}}, "calculated_alignment": "straddling (type I)", "layers": [{"material": "SrTiO₃", "is_an_ordered_model_of_an_alloy": false, "strains_along_the_cell_vectors_in_the_plane_percent": [-2.91, -2.91], "principal_strains_in_the_plane_percent": [-2.91, -2.91], "strain_along_the_growth_percent": 2.43, "mean_bonds_A": {"Ti–O": 1.944}, "mean_B_O_B_angles_degrees": {"in the plane": 163.8, "across the plane": 180.0}, "electronic_permittivity_r2scan": 5.63, "share_of_exact_exchange": 0.178, "orbitals_of_the_edges_r2scan": {"valence": {"O 2p": 0.985, "Ti 3d": 0.007}, "conduction": {"O 2p": 0.022, "Ti 3d": 0.978}}, "gap_eV": {"r²SCAN": 2.522, "HSE06": 3.639, "dielectric-dependent hybrid": 3.715, "that hybrid with spin–orbit coupling": 3.705}, "structure_before_relaxing_A": {"symbols": ["O", "O", "O", "O", "O", "O", "O", "O", "O", "O", "O", "O", "Ti", "Ti", "Ti", "Ti", "Sr", "Sr", "Sr", "Sr"], "cell": [[5.363, 0.0, 0.0], [0.0, 5.363, 0.0], [0.0, 0.0, 7.951879]], "positions": [[1.206675, 1.474825, -0.1988], [3.888175, 1.206675, 0.1988], [1.474825, 4.156325, -0.1988], [4.156325, 3.888175, 0.1988], [0.268146, 0.0, 1.98797], [2.413354, 2.6815, 1.98797], [1.474825, 1.206675, 4.174739], [4.156325, 1.474825, 3.77714], [1.206675, 3.888175, 4.174739], [3.888175, 4.156325, 3.77714], [-0.268146, 0.0, 5.963909], [2.949646, 2.6815, 5.963909], [0.0, 0.0, 0.0], [2.6815, 2.6815, 0.0], [0.0, 0.0, 3.975939], [2.6815, 2.6815, 3.975939], [2.6815, 0.0, 1.98797], [0.0, 2.6815, 1.98797], [2.6815, 0.0, 5.963909], [0.0, 2.6815, 5.963909]]}, "structure_after_relaxing_A": {"symbols": ["O", "O", "O", "O", "O", "O", "O", "O", "O", "O", "O", "O", "Ti", "Ti", "Ti", "Ti", "Sr", "Sr", "Sr", "Sr"], "cell": [[5.363, 0.0, 0.0], [0.0, 5.363, 0.0], [0.0, -0.000136, 8.001976]], "positions": [[1.149656, 1.531705, 8.001761], [3.831156, 1.149659, 0.000215], [1.531844, 4.213205, 8.001761], [4.213344, 3.831159, 0.000215], [0.000274, -3.4e-05, 2.000494], [2.681226, 2.681466, 2.000494], [1.531844, 1.149591, 4.001203], [4.213344, 1.531773, 4.000773], [1.149656, 3.831091, 4.001203], [3.831156, 4.213273, 4.000773], [5.362726, -0.000102, 6.001482], [2.681774, 2.681398, 6.001482], [0.0, -0.0, -0.0], [2.6815, 2.6815, 0.0], [0.0, -6.8e-05, 4.000988], [2.6815, 2.681432, 4.000988], [2.68153, -3.4e-05, 2.000494], [-3e-05, 2.681466, 2.000494], [2.68147, -0.000102, 6.001482], [3e-05, 2.681398, 6.001482]]}}, {"material": "LaAlO₃", "is_an_ordered_model_of_an_alloy": false, "strains_along_the_cell_vectors_in_the_plane_percent": [0.0, 0.0], "principal_strains_in_the_plane_percent": [-0.0, -0.0], "strain_along_the_growth_percent": -0.12, "mean_bonds_A": {"Al–O": 1.902}, "mean_B_O_B_angles_degrees": {"in the plane": 171.7, "across the plane": 168.6}, "electronic_permittivity_r2scan": 4.4, "share_of_exact_exchange": 0.227, "orbitals_of_the_edges_r2scan": {"valence": {"O 2p": 0.941, "La 5d": 0.051}, "conduction": {"O 2s": 0.064, "O 2p": 0.017, "La 5d": 0.891, "La 4f": 0.027}}, "gap_eV": {"r²SCAN": 4.238, "HSE06": 5.136, "dielectric-dependent hybrid": 5.679, "that hybrid with spin–orbit coupling": 5.68}, "structure_before_relaxing_A": {"symbols": ["O", "O", "O", "O", "O", "O", "O", "O", "O", "O", "O", "O", "Al", "Al", "Al", "Al", "La", "La", "La", "La"], "cell": [[5.363, 0.0, 0.0], [0.0, 5.363, 0.0], [0.0, 0.0, 7.584]], "positions": [[1.206675, 1.474825, -0.189611], [3.888175, 1.206675, 0.189611], [1.474825, 4.156325, -0.189611], [4.156325, 3.888175, 0.189611], [0.268135, 0.0, 1.896], [2.413365, 2.6815, 1.896], [1.206675, 1.474825, 3.981611], [3.888175, 1.206675, 3.602389], [1.474825, 4.156325, 3.981611], [4.156325, 3.888175, 3.602389], [-0.268135, 0.0, 5.688], [2.949635, 2.6815, 5.688], [0.0, 0.0, 0.0], [2.6815, 2.6815, 0.0], [0.0, 0.0, 3.792], [2.6815, 2.6815, 3.792], [2.6815, 0.0, 1.896], [0.0, 2.6815, 1.896], [2.6815, 0.0, 5.688], [0.0, 2.6815, 5.688]]}, "structure_after_relaxing_A": {"symbols": ["O", "O", "O", "O", "O", "O", "O", "O", "O", "O", "O", "O", "Al", "Al", "Al", "Al", "La", "La", "La", "La"], "cell": [[5.363, 0.0, 0.0], [0.0, 5.363, 0.0], [0.0, 0.0, 7.57505]], "positions": [[1.338779, 1.342792, 7.438268], [4.020279, 1.338708, 0.136782], [1.342721, 4.024292, 7.438268], [4.024221, 4.020208, 0.136782], [0.189403, 0.000193, 1.893763], [2.492097, 2.681693, 1.893763], [1.338779, 1.342792, 3.924307], [4.020279, 1.338708, 3.650743], [1.342721, 4.024292, 3.924307], [4.024221, 4.020208, 3.650743], [5.173597, -0.000193, 5.681288], [2.870903, 2.681307, 5.681288], [0.0, -0.0, 0.0], [2.6815, 2.6815, 0.0], [0.0, -0.0, 3.787525], [2.6815, 2.6815, 3.787525], [2.685952, -0.001027, 1.893763], [-0.004452, 2.680473, 1.893763], [2.677048, 0.001027, 5.681288], [0.004452, 2.682527, 5.681288]]}}], "superlattice": {"thicknesses_A": {"LaAlO₃": 20.8, "SrTiO₃": 26.0}, "atoms_held": [1, 3, 6, 8, 11, 14, 17, 20, 23, 26, 29, 31, 34, 36, 39, 42, 45, 48, 51, 53, 56, 59, 63, 66, 70, 73, 76, 79, 82, 85, 89, 92, 95, 98, 102, 105, 108, 111, 115, 118], "structure_before_relaxing_A": {"symbols": ["O", "O", "O", "O", "O", "O", "O", "O", "O", "O", "O", "O", "O", "O", "O", "O", "O", "O", "O", "O", "O", "O", "O", "O", "O", "O", "O", "O", "O", "O", "O", "O", "O", "Al", "Al", "Al", "Al", "Al", "Al", "Al", "Al", "Al", "Al", "Al", "La", "La", "La", "La", "La", "La", "La", "La", "La", "La", "La", "O", "O", "O", "O", "O", "O", "O", "O", "O", "O", "O", "O", "O", "O", "O", "O", "O", "O", "O", "O", "O", "O", "O", "O", "O", "O", "O", "O", "O", "O", "O", "O", "O", "O", "O", "O", "O", "O", "O", "Ti", "Ti", "Ti", "Ti", "Ti", "Ti", "Ti", "Ti", "Ti", "Ti", "Ti", "Ti", "Ti", "Sr", "Sr", "Sr", "Sr", "Sr", "Sr", "Sr", "Sr", "Sr", "Sr", "Sr", "Sr", "Sr"], "cell": [[5.363, 0.0, 0.0], [0.0, 5.363, 0.0], [0.0, -0.000442, 46.83781]], "positions": [[1.338779, 1.34235, 46.701027], [1.338779, 1.342792, 7.438268], [1.338779, 1.342792, 15.013318], [4.020279, 1.338708, 7.711832], [4.020279, 1.338708, 15.286882], [1.342721, 4.02385, 46.701027], [1.342721, 4.024292, 7.438268], [1.342721, 4.024292, 15.013318], [4.024221, 4.020208, 7.711832], [4.024221, 4.020208, 15.286882], [0.189403, 0.000193, 1.893763], [0.189403, 0.000193, 9.468813], [0.189403, 0.000193, 17.043863], [2.492097, 2.681693, 1.893763], [2.492097, 2.681693, 9.468813], [2.492097, 2.681693, 17.043863], [1.338779, 1.342792, 3.924307], [1.338779, 1.342792, 11.499357], [1.338779, 1.342792, 19.074407], [4.020279, 1.338708, 3.650743], [4.020279, 1.338708, 11.225793], [4.020279, 1.338708, 18.800843], [1.342721, 4.024292, 3.924307], [1.342721, 4.024292, 11.499357], [1.342721, 4.024292, 19.074407], [4.024221, 4.020208, 3.650743], [4.024221, 4.020208, 11.225793], [4.024221, 4.020208, 18.800843], [5.173597, 5.362807, 5.681288], [5.173597, 5.362807, 13.256338], [2.870903, 2.681307, 5.681288], [2.870903, 2.681307, 13.256338], [2.870903, 2.681307, 20.831388], [0.0, 0.0, -0.0], [0.0, 0.0, 7.57505], [0.0, 0.0, 15.1501], [2.6815, 2.6815, 7.57505], [2.6815, 2.6815, 15.1501], [0.0, 0.0, 3.787525], [0.0, 0.0, 11.362575], [0.0, 0.0, 18.937625], [2.6815, 2.6815, 3.787525], [2.6815, 2.6815, 11.362575], [2.6815, 2.6815, 18.937625], [2.685952, 5.361973, 1.893763], [2.685952, 5.361973, 9.468813], [2.685952, 5.361973, 17.043863], [5.358548, 2.680473, 1.893763], [5.358548, 2.680473, 9.468813], [5.358548, 2.680473, 17.043863], [2.677048, 0.001027, 5.681288], [2.677048, 0.001027, 13.256338], [0.004452, 2.682527, 5.681288], [0.004452, 2.682527, 13.256338], [0.004452, 2.682527, 20.831388], [1.149656, 1.531807, 22.831666], [1.149656, 1.531671, 30.833643], [1.149656, 1.531535, 38.835619], [3.831156, 1.149625, 22.832097], [3.831156, 1.149489, 30.834073], [3.831156, 1.149353, 38.836049], [3.831156, 1.149659, 0.000215], [1.531844, 4.213307, 22.831666], [1.531844, 4.213171, 30.833643], [1.531844, 4.213035, 38.835619], [4.213344, 3.831125, 22.832097], [4.213344, 3.830989, 30.834073], [4.213344, 3.830853, 38.836049], [4.213344, 3.831159, 0.000215], [0.000274, -6.8e-05, 24.832376], [0.000274, -0.000204, 32.834352], [0.000274, -0.00034, 40.836328], [2.681226, 2.681432, 24.832376], [2.681226, 2.681296, 32.834352], [2.681226, 2.68116, 40.836328], [1.531844, 1.149557, 26.833084], [1.531844, 1.149421, 34.835061], [1.531844, 1.149285, 42.837036], [4.213344, 1.531739, 26.832655], [4.213344, 1.531603, 34.83463], [4.213344, 1.531467, 42.836606], [1.149656, 3.831057, 26.833084], [1.149656, 3.830921, 34.835061], [1.149656, 3.830785, 42.837036], [3.831156, 4.213239, 26.832655], [3.831156, 4.213103, 34.83463], [3.831156, 4.212967, 42.836606], [5.362726, 0.0, 20.831388], [5.362726, -0.000136, 28.833364], [5.362726, -0.000272, 36.83534], [5.362726, -0.000408, 44.837316], [2.681774, 2.681364, 28.833364], [2.681774, 2.681228, 36.83534], [2.681774, 2.681092, 44.837316], [0.0, -3.4e-05, 22.831882], [0.0, -0.00017, 30.833858], [0.0, -0.000306, 38.835834], [2.6815, 2.681466, 22.831882], [2.6815, 2.68133, 30.833858], [2.6815, 2.681194, 38.835834], [2.6815, 2.6815, 0.0], [0.0, -0.000102, 26.83287], [0.0, -0.000238, 34.834846], [0.0, -0.000374, 42.836822], [2.6815, 2.681398, 26.83287], [2.6815, 2.681262, 34.834846], [2.6815, 2.681126, 42.836822], [2.68153, -6.8e-05, 24.832376], [2.68153, -0.000204, 32.834352], [2.68153, -0.00034, 40.836328], [5.36297, 2.681432, 24.832376], [5.36297, 2.681296, 32.834352], [5.36297, 2.68116, 40.836328], [2.68147, 0.0, 20.831388], [2.68147, -0.000136, 28.833364], [2.68147, -0.000272, 36.83534], [2.68147, -0.000408, 44.837316], [3e-05, 2.681364, 28.833364], [3e-05, 2.681228, 36.83534], [3e-05, 2.681092, 44.837316]]}, "structure_after_relaxing_A": {"symbols": ["O", "O", "O", "O", "O", "O", "O", "O", "O", "O", "O", "O", "O", "O", "O", "O", "O", "O", "O", "O", "O", "O", "O", "O", "O", "O", "O", "O", "O", "O", "O", "O", "O", "Al", "Al", "Al", "Al", "Al", "Al", "Al", "Al", "Al", "Al", "Al", "La", "La", "La", "La", "La", "La", "La", "La", "La", "La", "La", "O", "O", "O", "O", "O", "O", "O", "O", "O", "O", "O", "O", "O", "O", "O", "O", "O", "O", "O", "O", "O", "O", "O", "O", "O", "O", "O", "O", "O", "O", "O", "O", "O", "O", "O", "O", "O", "O", "O", "Ti", "Ti", "Ti", "Ti", "Ti", "Ti", "Ti", "Ti", "Ti", "Ti", "Ti", "Ti", "Ti", "Sr", "Sr", "Sr", "Sr", "Sr", "Sr", "Sr", "Sr", "Sr", "Sr", "Sr", "Sr", "Sr"], "cell": [[5.363, 0.0, 0.0], [0.0, 5.363, 0.0], [0.0, -0.000442, 46.83781]], "positions": [[1.21019, 1.441658, 46.77559], [1.338779, 1.342792, 7.438268], [1.307222, 1.372255, 15.027445], [4.020279, 1.338708, 7.711832], [3.985574, 1.304445, 15.268511], [1.441723, 4.161986, 46.777203], [1.342721, 4.024292, 7.438268], [1.37154, 4.053402, 15.027454], [4.024221, 4.020208, 7.711832], [4.052613, 3.99003, 15.264471], [0.132686, 0.001577, 1.890636], [0.189403, 0.000193, 9.468813], [0.141782, -0.003147, 17.037797], [2.553522, 2.680433, 1.91246], [2.492097, 2.681693, 9.468813], [2.540509, 2.683478, 17.037635], [1.417755, 1.264925, 3.899488], [1.338779, 1.342792, 11.499357], [1.362092, 1.314435, 18.99925], [4.099551, 1.419425, 3.679771], [4.020279, 1.338708, 11.225793], [4.073729, 1.394893, 18.861569], [1.265589, 3.945548, 3.898152], [1.342721, 4.024292, 11.499357], [1.274247, 3.958645, 19.012532], [3.944346, 4.099289, 3.678147], [4.024221, 4.020208, 11.225793], [3.987661, 4.051999, 18.849413], [5.188844, 5.365379, 5.681669], [5.173597, 5.362807, 13.256338], [2.855649, 2.684621, 5.685689], [2.870903, 2.681307, 13.256338], [2.763751, 2.678982, 20.872355], [0.007442, 0.005603, -0.051431], [0.0, -0.0, 7.57505], [-0.008948, -0.001428, 15.148513], [2.6815, 2.6815, 7.57505], [2.688888, 2.680968, 15.148569], [-0.007623, 0.00031, 3.785446], [0.0, -0.0, 11.362575], [0.008559, -0.001304, 18.926394], [2.690291, 2.68197, 3.805107], [2.6815, 2.6815, 11.362575], [2.666261, 2.679906, 18.926283], [2.678089, 5.367783, 1.889741], [2.685952, 5.361973, 9.468813], [2.68274, 5.362286, 17.05597], [5.362854, 2.68491, 1.889696], [5.358548, 2.680473, 9.468813], [5.363506, 2.680405, 17.037067], [2.678169, -0.010659, 5.685413], [2.677048, 0.001027, 13.256338], [0.005073, 2.670667, 5.685388], [0.004452, 2.682527, 13.256338], [-0.007263, 2.681188, 20.742267], [1.094002, 1.582274, 22.761583], [1.149656, 1.531671, 30.833643], [1.150696, 1.540286, 38.831275], [3.792594, 1.106141, 22.874745], [3.831156, 1.149489, 30.834073], [3.827027, 1.155949, 38.838765], [3.93589, 1.217823, 0.070143], [1.561051, 4.237034, 22.810511], [1.531844, 4.213171, 30.833643], [1.536875, 4.21502, 38.831048], [4.273782, 3.765385, 22.834639], [4.213344, 3.830989, 30.834073], [4.209788, 3.830447, 38.838672], [4.155114, 3.936076, 0.070225], [0.022652, -0.001831, 24.832963], [0.000274, -0.000204, 32.834352], [0.011974, 0.003368, 40.819751], [2.659192, 2.67767, 24.832557], [2.681226, 2.681296, 32.834352], [2.666643, 2.685095, 40.843836], [1.528485, 1.14803, 26.842366], [1.531844, 1.149421, 34.835061], [1.528956, 1.160085, 42.858759], [4.207431, 1.52104, 26.829618], [4.213344, 1.531603, 34.83463], [4.214236, 1.541563, 42.817539], [1.153104, 3.829566, 26.844538], [1.149656, 3.830921, 34.835061], [1.152154, 3.839791, 42.858671], [3.836992, 4.202235, 26.826168], [3.831156, 4.213103, 34.83463], [3.826994, 4.22199, 42.816958], [5.292901, -0.005633, 20.873237], [5.358859, -0.002208, 28.833314], [5.362726, -0.000272, 36.83534], [5.312605, 0.00262, 44.836945], [2.685461, 2.679402, 28.83351], [2.681774, 2.681228, 36.83534], [2.734953, 2.685532, 44.827972], [-0.010255, -0.003311, 22.822119], [0.0, -0.00017, 30.833858], [0.000787, 0.002909, 38.872233], [2.687064, 2.679672, 22.823513], [2.6815, 2.68133, 30.833858], [2.679899, 2.684356, 38.801794], [2.66562, 2.688306, -0.109252], [0.001688, -0.005401, 26.835765], [0.0, -0.000238, 34.834846], [-0.006227, 0.007027, 42.910635], [2.679738, 2.675771, 26.836405], [2.6815, 2.681262, 34.834846], [2.684493, 2.688699, 42.773194], [2.678694, -0.010886, 24.855285], [2.68153, -0.000204, 32.834352], [2.679125, 0.008485, 40.834125], [5.365092, 2.671093, 24.847366], [5.36297, 2.681296, 32.834352], [5.363626, 2.689818, 40.834323], [2.674961, 0.000892, 20.778731], [2.682862, -0.004107, 28.837132], [2.68147, -0.000272, 36.83534], [2.67796, 0.009889, 44.837724], [-0.001078, 2.677496, 28.837194], [3e-05, 2.681228, 36.83534], [0.000616, 2.691593, 44.838254]]}}, "run_times": ["r²SCAN relaxation of a strained layer in the DFT code, 4 runs (20 atoms): 16 to 56 s each on 16 vCPUs (AMD EPYC, Intel Xeon).", "r²SCAN bands and permittivity of a strained layer in the DFT code, 2 runs (20 atoms): 68 to 193 s each on 16 vCPUs (AMD EPYC, Intel Xeon).", "r²SCAN, HSE06, dielectric-dependent hybrid and spin–orbit levels of a strained layer in the DFT code, 2 runs (20 atoms): 86 to 105 s each on 16 vCPUs (AMD EPYC, Intel Xeon).", "r²SCAN relaxation of the superlattice (120 atoms): 357 s on 16 vCPUs (Intel Xeon)."]}